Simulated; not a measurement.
{"formula": "MnFe3O5", "space_group": "Cmcm", "property": "magnetic ordering temperature, exchange couplings and magnons", "method": {"name": "r²SCAN linear response, with a classical Monte Carlo", "program": "The DFT code and UppASD 6.0.2", "known_error": "On insulators it came within a fifth of the measured ordering temperature for 10 of 16 in our first test, but within a quarter for only 3 of 11 in a second, where it gave 0.5 to 5 times the measured one."}, "notes": ["These values belong to the calculated collinear order, which may well not be the real one, and another order would have others.", "The spins are turned slightly, with all the electrons free to relax, and the energy is mapped on E = −Σ J e·e over pairs of unit vectors, so a positive J favours parallel spins.", "The response is on a k-mesh of 80 points, with 372 empty bands and a smearing of 0.05 eV.", "The response leaves out the U with which the crystal was relaxed.", "The model leaves out anisotropy, which can hold a collinear order against a small gain.", "The Curie–Weiss temperature is much rougher than an ordering temperature, and can have the wrong sign where couplings compete.", "The spins' sizes are as the DFT code shares out the whole cell's spin among its atoms, which gives them much of what they induce around them.", "A coupling's neighbours are the number of such pairs that an atom of its first site has, on average.", "For Cr, Mn, Fe and Ni, r²SCAN's couplings are about 1.1 to 1.7 times too strong (judging by Alaei et al., arXiv:2504.15764). Classical spins order too low, which partly hides that in the temperature.", "An element's sites are numbered as they come in the structure.", "The remaining notes are on the crystal's structure and ground state.", "In our tests on oxides, the gap in r²SCAN with a U missed measured ones by 0.5 eV on average, and was about as often too wide as too narrow.", "r²SCAN+U can choose the wrong magnetic order, or give one to a crystal that really has none."], "caution": "Some of these results are doubtful; see the notes after them.", "structure": {"cell": {"a": 2.947, "b": 9.951, "c": 12.567}, "sites": [["Mn", "4c", 0, 0.4868, 0.25], ["Fe", "4a", 0, 0, 0], ["Fe", "8f", 0, 0.2622, 0.6127], ["O", "4c", 0, 0.8319, 0.25], ["O", "8f", 0, 0.0983, 0.1411], ["O", "8f", 0, 0.3501, 0.0475]], "relaxed_in": "r²SCAN+U (U = 1.7 eV on Mn and 2.5 eV on Fe)", "starting_structure": "a calculated one from the Open Quantum Materials Database"}, "values": {"neel_temperature_K": null, "mean_field_temperature_K": null, "curie_weiss_temperature_K": -638, "model_keeps_the_order": false, "magnon_bandwidth_meV": null, "mean_spins_as_shares_of_the_whole_spin_μB": {"Mn": 4.59, "Fe1": 3.93, "Fe2": 4.37}, "chief_couplings": [{"pair": "Mn–Mn", "distance_Å": 2.95, "neighbours": 2, "spins": "opposed", "J_meV": -14.6}, {"pair": "Fe1–Fe1", "distance_Å": 2.95, "neighbours": 2, "spins": "opposed", "J_meV": 13.5}, {"pair": "Fe2–Fe2", "distance_Å": 2.95, "neighbours": 2, "spins": "opposed", "J_meV": 9.8}, {"pair": "Fe2–Fe2", "distance_Å": 3.45, "neighbours": 1, "spins": "parallel", "J_meV": -46.2}, {"pair": "Fe2–Fe2", "distance_Å": 5.94, "neighbours": 1, "spins": "parallel", "J_meV": -8.9}, {"pair": "Fe1–Fe2", "distance_Å": 2.97, "neighbours": 2, "spins": "parallel", "J_meV": 33.8}, {"pair": "Fe1–Fe2", "distance_Å": 3.13, "neighbours": 2, "spins": "opposed", "J_meV": -4.0}, {"pair": "Fe1–Fe2", "distance_Å": 3.13, "neighbours": 2, "spins": "parallel", "J_meV": -1.6}, {"pair": "Fe1–Fe2", "distance_Å": 4.18, "neighbours": 4, "spins": "opposed", "J_meV": -32.1}, {"pair": "Mn–Fe2", "distance_Å": 3.04, "neighbours": 2, "spins": "parallel", "J_meV": -1.3}, {"pair": "Mn–Fe2", "distance_Å": 3.36, "neighbours": 2, "spins": "opposed", "J_meV": -24.2}, {"pair": "Mn–Fe2", "distance_Å": 3.36, "neighbours": 2, "spins": "parallel", "J_meV": -15.4}, {"pair": "Mn–Fe2", "distance_Å": 4.23, "neighbours": 4, "spins": "opposed", "J_meV": -18.2}]}, "ground_state": {"method": "r²SCAN+U", "program": "dft", "energy_above_hull_meV_per_atom": 52, "magnetic_order": "antiferromagnetic", "kind_of_order_is_decided_in_this_method": false}, "notes_on_the_results": {"notes": ["In this calculation it is an insulator. That is judged on a k-mesh, between whose points so narrow a gap may close. The moment on O1 (0.25 μB) counts as induced, and not as a spin.", "All of one atom's couplings add up to: Mn +132, Fe1 +180, Fe2 +84.4 meV. In such a sum each counts as positive where it favours this order. The model fades them out between 7 and 14 Å, and each sum is of the faded ones, though the chief couplings are given whole. Pairs that the crystal's symmetry relates have different couplings in this order, which no Heisenberg model on a rigid lattice would give. One cause may be that the order strains the cell, so that the pairs' lengths differ from those listed by up to 0.04 Å. The couplings are therefore averaged, and then add up to: Mn +108, Fe1 +168, Fe2 +67.7 meV. In the model, parallel spins lie 131 meV per spin above this order, with the structure held.", "Cooled in UppASD, the model ends in a spiral or canted state, 9.1 meV per spin below this order. That gain is 15.0% of the cooled state's energy. In that state the Fe2–Fe2 pairs at 3.45 Å that are parallel in this order have a mean cosine of −0.70, and the Mn–Fe2 pairs at 4.23 Å that are opposed in this order have a mean cosine of −0.39. That is for the averaged couplings. With those that were calculated, a small turn lowers this order's energy markedly, so a canted state or another order may lie lower.", "In a classical Monte Carlo (UppASD) the cooled state orders at 255 K, against 552 K in mean field. Since that state isn't the collinear order that was calculated, neither of its temperatures is given as a value. Couplings from small turns may not hold so far from the calculated order, so they suggest only that turning some spins would lower it.", "With the same couplings, quantum spins that all had one S would have mean-field and Curie–Weiss temperatures (S + 1)/S times as large as these classical ones. But the model's moments differ in size, and if the real spins do too, no such factor holds.", "The remaining notes are on the crystal's structure and ground state.", "The lowest calculated mixture of competing phases rests on the fitted energy of Fe, with which that metal's compounds are usually off by 0.1 eV for each of its atoms, and seldom by over 0.3. Alloys and other metal-rich compounds of Fe are left out in r²SCAN+U, and one of them might lower the mixture.", "The magnetic order is undecided, since the lowest states are too close to rank with confidence.", "The gap depends on the order: in r²SCAN+U and on the same k-points, another state, with a net moment of 1.0 μB per formula unit, has a gap that is 0.69 eV narrower.", "In its magnetic order, a distortion strains the crystal by up to 0.3% and shifts atoms by up to 0.04 Å, which is averaged out in the structure that is given."]}, "run_times": {"this_property": ["r²SCAN single point (36 atoms, 48 k-points, spin-polarised, light settings): 34 s on 16 vCPUs (AMD EPYC).", "r²SCAN single point with exchange couplings (36 atoms, 80 k-points, spin-polarised): 65 min on 16 vCPUs (AMD EPYC).", "UppASD, classical Heisenberg Monte Carlo temperature scan with the model's ground state (16 spins and 4,016 couplings per cell, supercells of some thousands of spins): 65 s on 16 vCPUs (AMD EPYC).", "Together these used 18 vCPU-hours."]}}